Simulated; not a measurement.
{"formula": "V2O3", "space_group": "P-1", "property": "electric field gradients and quadrupole couplings", "method": {"name": "r²SCAN+U (U = 1 eV on V)", "program": "dft", "known_error": "In our tests on 74 crystals, none a known magnet or with a U, 83 quadrupole couplings lay typically 10% from the measured ones, but small ones can be far off, and in four salts with nearly degenerate d orbitals Fe's Mössbauer splittings were mostly 1.6 to 3 times too large."}, "notes": ["The gradients are for atoms at rest. Vzz is the tensor's principal value of largest size. A coupling is the size of eQVzz/h, for the isotope's tabulated quadrupole moment Q (Stone, IAEA, INDC(NDS)-0833, 2021). A site's number counts its element's sites in the structure's order.", "The gradients are those of the magnetic state, whose order, uneven filling of the orbitals or slight distortion can give a site a gradient or an asymmetry that the structure's symmetry forbids. Where it makes a site's atoms differ, the largest is given. An NQR line leaves out the hyperfine field of that order, which would split it.", "The remaining notes are on the crystal's structure and ground state.", "In our tests on oxides, the gap in r²SCAN with a U missed measured ones by 0.5 eV on average, and was about as often too wide as too narrow.", "r²SCAN+U can choose the wrong magnetic order, or give one to a crystal that really has none.", "With a U, an order of the d orbitals can distort a crystal far more than it really does."], "caution": "Some of these results are doubtful; see the notes after them.", "structure": {"cell": {"a": 5.074, "b": 5.084, "c": 5.579, "alpha": 90.75, "beta": 116.88, "gamma": 119.15}, "sites": [["V", "1a", 0, 0, 0], ["V", "1g", 0, 0.5, 0.5], ["V", "2i", 0.3848, 0.1937, 0.5726], ["O", "2i", 0.1048, 0.8895, 0.7237], ["O", "2i", 0.1737, 0.7894, 0.275], ["O", "2i", 0.4922, 0.6044, 0.7204]], "relaxed_in": "r²SCAN+U (U = 1 eV on V)", "starting_structure": "a calculated one from the Alexandria database"}, "values": {"sites": {"V1": {"Vzz_1e21_V_per_m2": -6.47, "asymmetry": 0.54, "Vzz_axis": "towards a neighbouring O", "isotope": "51V", "quadrupole_coupling_size_MHz": 8.14, "highest_NQR_line_MHz": 1.69}, "V2": {"Vzz_1e21_V_per_m2": -6.4, "asymmetry": 0.95, "Vzz_axis": "at 72° to its shortest bond (to O)", "isotope": "51V", "quadrupole_coupling_size_MHz": 8.04, "highest_NQR_line_MHz": 1.56}, "V3": {"Vzz_1e21_V_per_m2": 7.73, "asymmetry": 0.6, "Vzz_axis": "at 67° to its shortest bond (to O)", "isotope": "51V", "quadrupole_coupling_size_MHz": 9.72, "highest_NQR_line_MHz": 2.0}, "O1": {"Vzz_1e21_V_per_m2": 1.74, "asymmetry": 0.93, "isotope": "17O", "quadrupole_coupling_size_MHz": 1.08, "highest_NQR_line_MHz": 0.288}, "O2": {"Vzz_1e21_V_per_m2": -2.18, "asymmetry": 0.81, "isotope": "17O", "quadrupole_coupling_size_MHz": 1.35, "highest_NQR_line_MHz": 0.369}, "O3": {"Vzz_1e21_V_per_m2": 2.53, "asymmetry": 0.28, "isotope": "17O", "quadrupole_coupling_size_MHz": 1.56, "highest_NQR_line_MHz": 0.462}}}, "ground_state": {"method": "r²SCAN+U", "program": "dft", "energy_above_hull_meV_per_atom": 62, "magnetic_order": "antiferromagnetic"}, "notes_on_the_results": {"notes": ["By Löwdin's projections, V1's d orbitals hold 3.26 electrons, and dxy + dx²−y² − (dxz + dyz)/2 − dz² is −0.62, with z along the axis of Vzz; V2's d orbitals hold 3.30 electrons, and dxy + dx²−y² − (dxz + dyz)/2 − dz² is −0.52, with z along the axis of Vzz; V3's d orbitals hold 3.32 electrons, and dxy + dx²−y² − (dxz + dyz)/2 − dz² is +0.33, with z along the axis of Vzz. These counts move charge from anions to cations, so they compare only between sites with like neighbours, and to about 0.03 electron. A positive imbalance makes Vzz more positive, but uneven p orbitals, which aren't counted, often outweigh it.", "Where the asymmetry is near 1, Vzz's sign and axis say little.", "The remaining notes are on the crystal's structure and ground state.", "The crystal's relaxation began in space group R-3 with 10 atoms in the primitive cell, and didn't keep that symmetry.", "The crystal lies 62 meV per atom above another structure of this formula, a measured one (COD 1532125) in space group C2/c.", "Against the structure on which the magnetic orders were first compared, the lowest one's relaxation strains the crystal by up to 1.1% and shifts atoms by up to 0.05 Å.", "The electrons with a U may settle in several states, and this is the lowest that a search found in this cell."]}, "run_times": {"this_property": ["r²SCAN+U single point with electric field gradients (20 atoms, 400 k-points, spin-polarised): 1.8 min on 16 vCPUs (AMD EPYC).", "r²SCAN+U single point (20 atoms, 400 k-points, spin-polarised): 2.1 min on 16 vCPUs (AMD EPYC).", "Together these used 63 vCPU-minutes."]}}